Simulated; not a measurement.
{"formula": "WFe2Ni9", "space_group": "P4/mmm", "property": "magnetic ground state among collinear orders", "method": {"name": "r²SCAN", "program": "dft", "known_error": "On metals of V to Ni other than oxides and halides in our tests, it told rightly whether a magnet has a net moment or is an antiferromagnet in 82 of 96, made strong magnets' net moments 14% too large on average, and gave moments to 13 of 22 that have no magnetic order. Its competing phases and elements may have used any of our builds. Put on one zero, their energies agreed within 0.13 meV per atom in nine of ten, but about one magnetic run in fifty ended in another state."}, "notes": ["The moments are spins alone, and a site's is that within a sphere whose radius is about 0.4 of its atom's shortest bond.", "A label such as Ni2 counts that element's sites, in the structure's order.", "The values with spin–orbit coupling rest on a further run, with no atom moved and the spins started along c. All the others leave it out.", "r²SCAN puts the magnetic metals Cr, Fe and Co too low in energy beside many of their compounds, so one that has been made can seem unstable, most of all where that element is among its competing phases.", "Plain r²SCAN's moments in the antiferromagnetic metals that we tested were about right where the measured ones are large, but 1 to 2 μB too high where those are about 2 μB or less. Plain r²SCAN also gives moments, small or large, to many metals that have no magnetic order."], "caution": "Some of these results are doubtful; see the notes after them.", "structure": {"cell": {"a": 3.548, "c": 10.606}, "sites": [["W", "1a", 0, 0, 0], ["Fe", "2g", 0, 0, 0.3395], ["Ni", "1c", 0.5, 0.5, 0], ["Ni", "2e", 0, 0.5, 0.5], ["Ni", "2h", 0.5, 0.5, 0.3346], ["Ni", "4i", 0, 0.5, 0.1688]], "relaxed_in": "r²SCAN", "starting_structure": "a calculated one from the Alexandria database"}, "values": {"magnetic_order": "antiferromagnetic", "kind_of_order_is_decided_in_this_method": false, "net_moment_μB_per_formula_unit": 0.0, "site_moments_μB": {"Fe": [3.25, -3.25], "Ni2": [0.76, -0.76], "Ni3": [0.7, -0.7], "Ni4": [0.38, -0.38]}, "with_spin_orbit": {"sizes_of_spin_moments_μB": {"Fe": 3.25, "Ni": {"from": 0.0, "to": 0.74}}}, "without_it_on_the_same_k_points": {"sizes_of_spin_moments_μB": {"Fe": 3.25, "Ni": {"from": 0.0, "to": 0.74}}}, "list_of_orders": [{"order": "the ground state's order (spins opposed in none of the Fe–Fe pairs at 3.41 Å, none at 3.55 Å and all at 7.21 Å)", "energy_meV_per_magnetic_atom": -2.5}, {"order": "parallel spins", "energy_meV_per_magnetic_atom": 0}, {"order": "spins opposed in none of the Fe–Fe pairs at 3.41 Å, 1/4 at 3.55 Å and none at 7.21 Å", "energy_meV_per_magnetic_atom": 35}, {"order": "spins opposed in all of the Fe–Fe pairs at 3.41 Å, none at 3.55 Å and all at 7.21 Å", "energy_meV_per_magnetic_atom": 45}]}, "ground_state": {"method": "r²SCAN", "program": "dft", "energy_above_hull_meV_per_atom": 43}, "notes_on_the_results": {"notes": ["By their coarse meshes of k-points, the list's energies can be several meV off.", "The magnetic order is undecided, since the lowest states are too close to rank with confidence. One of them has a net moment of 10.4 μB per formula unit, and the values are for another. Spins are parallel out to 6.63 Å, and opposed in 1/5 of the Ni3–Ni3 pairs at 7.10 Å and in all of the Fe–Fe pairs at 7.20 Å. That leaves out the Ni atoms with smaller moments. The spins form (001) layers 1.7 to 7.1 Å apart, three up and three down.", "This is the lowest state found from 15 collinear starts. The list's distances and energies, per magnetic atom, are from rougher runs with fewer k-points, on the structure relaxed from parallel spins. With the two compared states relaxed and with the full k-points, this state lies 2.8 meV per magnetic atom below parallel spins. The list leaves out further states, from +48 up. The atoms that count as magnetic here are all of the Fe and 4/9 of the Ni."]}}